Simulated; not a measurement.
{"series": "BF3*, on the clean faces of conductors", "what_changes": "the face", "about": "These values are gathered from the members' own records, and the series may have further members that aren't given here. A pair of members is compared in the methods that have both. The methods disagree on it if two put it in opposite orders, each by more than any stated margin, and it's otherwise too close to tell if one is within that margin. Signs are counted likewise. A percentage is null where the mean size is within the margin. Agreement between methods doesn't show that they're right.", "quantities": [{"quantity": "the energy of BF3(g) → BF3*, in eV", "methods_and_checks": ["Plane-wave PAW DFT. rev-vdW-DF2 made the structures and vibrations, from starts that learned potentials proposed, and r²SCAN+rVV10, optB88-vdW and RPBE are single points on those structures. optB88-vdW is close kin to rev-vdW-DF2, so their agreement shows little, and RPBE has no dispersion, so it binds large fragments too weakly. A star marks what is adsorbed. Each fragment is alone in its cell on a clean face, where a film that grows is crowded and rough. Energies are electronic, with no zero-point energy unless they say so. Against 9 binding energies of H, O and small molecules on Ru, Rh and Ir, derived from measurements, the mean absolute error was 0.33 eV (29% of the mean size) in rev-vdW-DF2, 0.49 (43%) in r²SCAN+rVV10, 0.33 (29%) in optB88-vdW and 0.29 (25%) in RPBE. In rev-vdW-DF2, all of them were too strong. RPBE's error is mostly that of NH₃ and two alkanes, which it binds too weakly or not at all. In rev-vdW-DF2, 7 differences between them of over 0.2 eV (0.61 on average) were 25% off, and 100% had the right sign. So rev-vdW-DF2 missed our pass mark (0.2 eV and 25%, with differences under 50% off and 85% right in sign). Trends between faces are barely tested. No measured case had a halogen, a precursor or a large ligand, or was on Mo or a compound."], "members": [{"member": "Ir(100)", "rev-vdW-DF2": -0.2, "r²SCAN+rVV10": -0.31, "optB88-vdW": -0.26, "RPBE": 0.09}, {"member": "Ir(111)", "rev-vdW-DF2": -0.2, "r²SCAN+rVV10": -0.32, "optB88-vdW": -0.27, "RPBE": 0.11}, {"member": "Ir(211)", "rev-vdW-DF2": -0.24, "r²SCAN+rVV10": -0.37, "optB88-vdW": -0.31, "RPBE": 0.11}, {"member": "Mo(110)", "rev-vdW-DF2": -0.65, "r²SCAN+rVV10": -0.89, "optB88-vdW": -0.66, "RPBE": 0.05}, {"member": "Mo(111)", "rev-vdW-DF2": -1.17, "r²SCAN+rVV10": -1.47, "optB88-vdW": -1.23, "RPBE": -0.52}, {"member": "Mo(321)", "rev-vdW-DF2": -0.76, "r²SCAN+rVV10": -1.04, "optB88-vdW": -0.78, "RPBE": -0.16}, {"member": "Pt(111)", "rev-vdW-DF2": -0.2, "r²SCAN+rVV10": -0.32, "optB88-vdW": -0.28, "RPBE": 0.11}, {"member": "Rh(100)", "rev-vdW-DF2": -0.2, "r²SCAN+rVV10": -0.32, "optB88-vdW": -0.27, "RPBE": 0.1}, {"member": "Rh(111)", "rev-vdW-DF2": -0.21, "r²SCAN+rVV10": -0.34, "optB88-vdW": -0.28, "RPBE": 0.11}, {"member": "Rh(211)", "rev-vdW-DF2": -0.25, "r²SCAN+rVV10": -0.4, "optB88-vdW": -0.33, "RPBE": 0.11}, {"member": "Ru(0001)", "rev-vdW-DF2": -0.2, "r²SCAN+rVV10": -0.32, "optB88-vdW": -0.27, "RPBE": 0.11}, {"member": "W(110)", "rev-vdW-DF2": -0.64, "r²SCAN+rVV10": -0.93, "optB88-vdW": -0.63, "RPBE": 0.07}], "agreement": {"margin": 0.05, "all methods but RPBE": {"on_each_member's_sign": {"agree": 12, "disagree": 0}, "on_each_pair's_order": {"agree": 37, "disagree": 0, "too_close_to_tell": 29}}, "all methods": {"on_each_member's_sign": {"agree": 2, "disagree": 9, "too_close_to_tell": 1}, "on_each_pair's_order": {"agree": 27, "disagree": 0, "too_close_to_tell": 39}}, "r²SCAN+rVV10 against rev-vdW-DF2": {"on_each_member's_sign": {"agree": 12, "disagree": 0}, "on_each_pair's_order": {"agree": 37, "disagree": 0, "too_close_to_tell": 29}, "mean_difference": -0.176, "mean_absolute_difference_as_percent_of_the_mean_size": 42.9, "mean_absolute_difference_in_changes_between_members_as_percent_of_their_mean_size": 25.6}, "optB88-vdW against rev-vdW-DF2": {"on_each_member's_sign": {"agree": 12, "disagree": 0}, "on_each_pair's_order": {"agree": 37, "disagree": 0, "too_close_to_tell": 29}, "mean_difference": -0.0542, "mean_absolute_difference_as_percent_of_the_mean_size": 13.6, "mean_absolute_difference_in_changes_between_members_as_percent_of_their_mean_size": 9.7}, "RPBE against rev-vdW-DF2": {"on_each_member's_sign": {"agree": 2, "disagree": 9, "too_close_to_tell": 1}, "on_each_pair's_order": {"agree": 27, "disagree": 0, "too_close_to_tell": 39}, "mean_difference": 0.434, "mean_absolute_difference_as_percent_of_the_mean_size": 105.9, "mean_absolute_difference_in_changes_between_members_as_percent_of_their_mean_size": 57.6}}}]}